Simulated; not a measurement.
{"formula": "Na2SnTeS4", "space_group": "I-4", "property": "band gap", "method": {"name": "HSE06, without phonons or spin–orbit coupling, but for the values that name the coupling", "program": "dft", "known_error": "In our tests on 150 semiconductors to which it gave 1 to 4 eV, HSE06 missed the measured gap by 0.3 eV on average, and was up to about 1 eV too narrow in ionic ones."}, "notes": ["HSE06's band edges were sought on its k-mesh, at points where the ground state's bands lie at or near their edges, and where its own levels pointed to a narrower gap. So a place that symmetry doesn't fix is usually taken from those bands, and is only rough.", "The change that spin–orbit coupling makes to the gap is from HSE06 made self-consistent with it.", "Coordinates of k are in the reciprocal axes of the conventional cell."], "values": {"band_gap_eV": 2.6, "gap_type": "indirect", "valence_top_at": "zone-boundary point k = (0.5, 0.5, 0)", "conduction_bottom_at": "near k = (0.19, 0.31, 0)", "least_direct_gap_eV": 2.66, "least_direct_gap_at": "near k = (0.19, 0.31, 0)", "band_gap_with_spin_orbit_eV": 2.6, "least_direct_gap_with_spin_orbit_eV": 2.65}, "structure": {"cell": {"a": 7.439, "c": 7}, "sites": [["Na", "2a", 0, 0, 0], ["Na", "2c", 0, 0.5, 0.25], ["Sn", "2b", 0, 0, 0.5], ["Te", "2d", 0, 0.5, 0.75], ["S", "8g", 0.1759, 0.1844, 0.7148]], "relaxed_in": "r²SCAN+rVV10", "starting_structure": "a calculated one from the Alexandria database"}, "ground_state": {"method": "r²SCAN+rVV10", "program": "dft", "energy_above_hull_meV_per_atom": 77, "band_gap_eV": 2.0, "band_gap_with_spin_orbit_eV": 2.0, "magnetic_order": "none"}, "run_times": {"this_property": ["HSE06 single point with band energies, 2 runs (8 atoms): 12 s (3×3×3 k-mesh, bands at 2 k-points) and 15 s (45 k-points, bands at 7 k-points) on 16 vCPUs (Intel Xeon).", "HSE06+SOC single point with band energies (8 atoms, 3×3×3 k-mesh, bands at 2 k-points): 94 s on 16 vCPUs (Intel Xeon).", "Together these used 32 vCPU-minutes."]}}